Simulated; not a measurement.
{"formula": "Mg2(SeO3)F2", "space_group": "Pnma", "property": "point defect", "of": {"defect": "F on O's site", "site": ["O", "4c", 0.163, 0.25, 0.1027]}, "method": {"name": "DD-RSH-CAM supercell at one k-point, with the atoms held where r²SCAN left them after a search in PBEsol, and corrected for its size", "program": "VASP 6.6.1, with our DFT code for the band gap and the permittivities, and pydefect 0.10.1 for the correction"}, "notes": ["Charges from +1 to −1 were calculated, in a supercell of 128 atoms whose images lie 12.4 Å apart. There, at one mean-value k-point, away from Γ, VASP relaxed twelve defect structures with PBEsol, and then, with r²SCAN, the best at each charge that the defect held. A relaxation stops, often at its first step in the second functional, once it is predicted to gain under 4 meV more in the first or 8 meV in the second, and that gain is counted. One that runs out of steps may have up to 50 meV left. The size correction (after Kumagai and Oba) uses a static permittivity of 5.6 to 7.3 by axis. Of two sites it is on the one that is lowest at a charge of +1, by 0.25 eV in PBEsol. Its other charges were started only there, and on another site its levels may differ.", "Only the nearest neighbours are listed, so longer bonds may be left out.", "In our tests on nine oxides of Zn, Cd or main-group metals, DD-RSH-CAM's gap was always wider than the measured one, by 0.7 eV on average. So this gap may be too wide, and levels may lie nearer one edge or both than is given.", "The remaining notes are on the crystal's structure and ground state.", "The gap in r²SCAN is typically 20 to 30% too narrow, by our tests."], "caution": "Some of these results are doubtful; see the notes after them.", "values": {"host_band_gap_eV": 9.13, "stable_charges": [1, 0, -1], "transition_levels": [{"charges": "+1/0", "above_valence_band_eV": 3.56, "below_conduction_band_eV": 5.57}, {"charges": "0/-1", "above_valence_band_eV": 5.67, "below_conduction_band_eV": 3.46}]}, "structure": {"cell": {"a": 7.156, "b": 10.107, "c": 5.193}, "sites": [["Mg", "8d", 0.0938, 0.0629, 0.2469], ["Se", "4c", 0.3193, 0.25, 0.8477], ["O", "4c", 0.163, 0.25, 0.1027], ["O", "8d", 0.0407, 0.621, 0.4273], ["F", "8d", 0.159, 0.5417, 0.9251]], "relaxed_in": "r²SCAN", "starting_structure": "a guess, made by putting other elements into another crystal's structure, and relaxing or resizing it with learned potentials"}, "ground_state": {"method": "r²SCAN", "program": "our DFT code", "energy_above_hull_meV_per_atom": 0, "magnetic_order": "none"}, "notes_on_the_results": {"notes": ["VASP then ran DD-RSH-CAM on three of the defect's structures and on the perfect cell, with the atoms held. Those are the states that were stable in r²SCAN or might become so, and the hybrid hasn't tested any other charge. The valence-band top is the perfect cell's highest level, moved by r²SCAN's step from its k-point to the true top, and the gap of 9.1 eV is DD-RSH-CAM's by our DFT code. DD-RSH-CAM's share of exact exchange falls from 100% at short range to 37% at long range, which is the inverse of the crystal's electronic permittivity, and is half way between at 0.3 Å.", "As the Fermi level rises through the gap, the defect's charge goes from +1 to 0, then −1. (+1/0) lies 3.56 eV above the valence-band top and 5.57 eV below the conduction-band bottom. (0/−1) lies 5.67 eV above the valence-band top and 3.46 eV below the conduction-band bottom.", "Counting from the valence-band top, the study from r²SCAN's energies, in HSE06's gap of 6.8 eV, has (+1/0) at 2.53 eV; (0/−1) at 4.28 eV. That puts (+1/0) 4.28 eV and (0/−1) 2.52 eV below HSE06's conduction-band bottom.", "At a charge of +1, it has 2 Mg at 2.00 Å, where O had 1 Se at 1.73 Å and 2 Mg at 2.09 Å (of which 1 Se is now 2.64 Å away), and one Se atom has moved 0.8 Å away from the defect's site. At a charge of 0, with one unpaired electron and 62% of the atoms' spin on one Se, it has 2 Mg at 1.95 Å, where O had 1 Se at 1.73 Å and 2 Mg at 2.09 Å (of which 1 Se is now 2.65 Å away), and lies 0.4 Å off the site. At a charge of −1, it has 2 Mg at 1.91 Å, where O had 1 Se at 1.73 Å and 2 Mg at 2.09 Å (of which 1 Se is now 2.94 Å away), and lies 0.5 Å off the site, and one Se atom has moved 0.7 Å away from the defect's site.", "At a charge of +1, DD-RSH-CAM leaves a force of 1.5 eV/Å, net of any in the perfect cell, on an atom, so that state might gain up to some tenths of an eV by relaxing."], "on_the_method": {"known_error": "This sort of defect wasn't checked systematically, but donors' levels deeper than 0.1 eV were 0.4 eV from measured ones on average, and anion vacancies' 0.2 eV."}}, "run_times": {"this_property": ["Our DFT code, r²SCAN DFPT permittivity and Born charges with their ground state (32 atoms, 36 k-points, further k-points of its own for the field's response): 17 s on 16 vCPUs (Intel Xeon).", "Our DFT code, RPA@r²SCAN dielectric matrix at one q-point with its ground state (32 atoms, 2 k-points, 1,567 empty bands, 150 eV screening cutoff): 59 s on 16 vCPUs (Intel Xeon).", "Our DFT code, DD-RSH-CAM single point (32 atoms, 18 k-points): 1.8 min on 16 vCPUs (Intel Xeon).", "Our DFT code, DD-RSH-CAM's screened stand-in single point with band energies (32 atoms, 18 k-points, bands at 4 k-points): 4.0 min on 16 vCPUs (Intel Xeon).", "Our DFT code, r²SCAN single point (32 atoms, 36 k-points): 8 s on 4 vCPUs (AMD EPYC).", "Our DFT code, HSE06 single point with band energies (32 atoms, 18 k-points, bands at 4 k-points): 2.4 min on 16 vCPUs (Intel Xeon).", "Our DFT code, r²SCAN single point with band energies (32 atoms, 64 k-points, bands at 4 k-points): 14 s on 16 vCPUs (Intel Xeon).", "Our DFT code, r²SCAN DFPT Γ-point phonons, permittivity and Born charges with their ground state (32 atoms, 36 k-points, further k-points of its own for the field's response): 78 s on 16 vCPUs (AMD EPYC).", "pydefect, finite-size charge corrections, 13 runs: 2 to 4 s each on 4 vCPUs, summing to 34 s.", "Its runs, timed or not, include those on the perfect crystal, and the semilocal search for the defect's structures."]}}